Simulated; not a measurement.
{"formula": "Rb3AgTe2", "space_group": "R-3c", "property": "electric field gradients and quadrupole couplings", "method": {"name": "r²SCAN+rVV10", "program": "dft", "known_error": "In our tests on 74 crystals, 83 quadrupole couplings of various elements lay typically 10% from the measured ones, and within 25% four times in five, though small ones can be far off."}, "notes": ["The gradients are for atoms at rest. Vzz is the tensor's principal value of largest size. A coupling is the size of eQVzz/h, for the isotope's tabulated quadrupole moment Q (Stone, IAEA, INDC(NDS)-0833, 2021).", "Spin–orbit coupling is left out, which can move the gradients at and beside Te. In our tests it moved some heavy elements' by next to nothing, and Bi's in Bi₂Se₃ by over half.", "The remaining notes are on the crystal's structure and ground state.", "r²SCAN+rVV10 puts Cu's and Ag's filled d levels too high, so such a compound's gap is typically 0.6 to 1.1 eV too narrow, and can close.", "With spin–orbit coupling a gap in r²SCAN+rVV10 is usually too narrow, so it needn't be nearer the real one than the gap without."], "structure": {"cell": {"a": 9.766, "c": 19.964}, "sites": [["Rb", "18e", 0.2869, 0, 0.25], ["Ag", "6b", 0, 0, 0], ["Te", "12c", 0, 0, 0.1312]], "relaxed_in": "r²SCAN+rVV10", "starting_structure": "a guess, made by putting other elements into a known structure and scaling its cell"}, "values": {"sites": {"Rb": {"Vzz_1e21_V_per_m2": 3.18, "asymmetry": 0.33, "Vzz_axis": "at 81° to its shortest bond (to Te)", "isotope": "87Rb", "quadrupole_coupling_size_MHz": 10.3, "highest_NQR_line_MHz": 5.23}, "Ag": {"Vzz_1e21_V_per_m2": -21.2, "asymmetry": 0.0}, "Te": {"Vzz_1e21_V_per_m2": 22.5, "asymmetry": 0.0}}}, "ground_state": {"method": "r²SCAN+rVV10", "program": "dft", "energy_above_hull_meV_per_atom": 40, "magnetic_order": "none"}, "run_times": {"this_property": ["r²SCAN+rVV10 single point with electric field gradients (12 atoms, 80 k-points): 25 s on 4 vCPUs (AMD EPYC)."]}}